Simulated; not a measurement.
{"formula": "Tl3Bi3TiS8", "space_group": "R-3m", "property": "electric field gradients and quadrupole couplings", "method": {"name": "r²SCAN+rVV10", "program": "dft", "known_error": "In our tests on 74 crystals, 83 quadrupole couplings of various elements lay typically 10% from the measured ones, and within 25% four times in five, though small ones can be far off."}, "notes": ["The gradients are for atoms at rest. Vzz is the tensor's principal value of largest size. A coupling is the size of eQVzz/h, for the isotope's tabulated quadrupole moment Q (Stone, IAEA, INDC(NDS)-0833, 2021, and for Bi arXiv:2503.19488). A site's number counts its element's sites in the structure's order. The gradients are calculated with harder PAW data than usual, which can change the gradients at elements other than Bi by about a tenth.", "Spin–orbit coupling is left out, which can move the gradients at and beside Tl and Bi. In our tests it moved some heavy elements' by next to nothing, and Bi's in Bi₂Se₃ by over half.", "The remaining notes are on the crystal's structure and ground state.", "The ground state's two gaps alone don't show whether spin–orbit coupling has inverted the bands.", "Without spin–orbit coupling, the gap in r²SCAN+rVV10 of a compound of Pb, Bi or Po can be far wider than the real one, as it is in PbTe and Bi₂Te₃.", "With spin–orbit coupling a gap in r²SCAN+rVV10 is usually too narrow, unless the bands are inverted, so it needn't be nearer the real one than the gap without."], "values": {"sites": {"Tl": {"Vzz_1e21_V_per_m2": -9.97, "asymmetry": 0.56}, "Bi": {"Vzz_1e21_V_per_m2": -4.28, "asymmetry": 0.08, "Vzz_axis": "at 47° to its shortest bond (to S)", "isotope": "209Bi", "quadrupole_coupling_size_MHz": 43.7, "highest_NQR_line_MHz": 7.28}, "Ti": {"Vzz_1e21_V_per_m2": 0.42, "asymmetry": 0.0, "isotope": "49Ti", "quadrupole_coupling_size_MHz": 2.52, "highest_NQR_line_MHz": 0.54}, "S1": {"Vzz_1e21_V_per_m2": 1.06, "asymmetry": 0.0, "isotope": "33S", "quadrupole_coupling_size_MHz": 1.78, "highest_NQR_line_MHz": 0.89}, "S2": {"Vzz_1e21_V_per_m2": -4.92, "asymmetry": 0.29, "isotope": "33S", "quadrupole_coupling_size_MHz": 8.26, "highest_NQR_line_MHz": 4.18}}}, "structure": {"cell": {"a": 7.909, "c": 22.34}, "sites": [["Tl", "9d", 0.5, 0, 0.5], ["Bi", "9e", 0.5, 0, 0], ["Ti", "3a", 0, 0, 0], ["S", "6c", 0, 0, 0.2613], ["S", "18h", 0.149, 0.851, 0.0641]], "relaxed_in": "r²SCAN+rVV10", "starting_structure": "a calculated one from the Alexandria database"}, "ground_state": {"method": "r²SCAN+rVV10", "program": "dft", "energy_above_hull_meV_per_atom": 31, "magnetic_order": "none"}, "notes_on_the_results": {"notes": ["Among the atoms of Bi, Vzz lies along 3 different directions.", "By Löwdin's projections, Bi's p orbital along the axis of Vzz holds 0.74 electrons, and the two across it 0.71 each on average. These counts move charge from anions to cations, so they compare only between sites with like neighbours, and to about 0.03 electron. In our tests an imbalance of under 0.2 electron followed the gradient poorly."]}, "run_times": {"this_property": ["r²SCAN+rVV10 single point with electric field gradients (15 atoms, 100 k-points, 800 eV cutoff): 2.3 min on 4 vCPUs (Intel Xeon).", "r²SCAN+rVV10 single point (15 atoms, 100 k-points): 30 s on 4 vCPUs (Intel Xeon).", "Together these used 11 vCPU-minutes."]}}